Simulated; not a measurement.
{"formula": "LaUO4", "space_group": "R-3m", "property": "magnetic ordering temperature, exchange couplings and magnons", "method": {"name": "r²SCAN+U (U = 1 eV on uranium) fit to collinear orders' energies, with a classical Monte Carlo", "program": "The DFT code and UppASD 6.0.2", "known_error": "Our tests had too few crystals with such spins to give its error."}, "notes": ["The couplings are from the energies of collinear orders, with the relaxed crystal held. 16 runs were made, in cells of up to 24 atoms. The k-meshes have 24 to 64 points. The order's distortion, which is averaged out of the structure, is left out of these runs too. It lowers the calculated order, so the model can understate that order's stability and its ordering temperature.", "The Curie–Weiss temperature is much rougher than an ordering temperature, and can have the wrong sign where couplings compete.", "With the same couplings, quantum spins S would have mean-field and Curie–Weiss temperatures (S + 1)/S times as large as these classical ones.", "With a U the couplings and magnons may still be too strong. Classical spins order too low, which can hide that in the temperature.", "The remaining notes are on the crystal's structure and ground state.", "The ground state's moments on uranium are the spins alone, without the orbital moments that spin–orbit coupling brings. The real moments on uranium, and their order, may be quite different, or they may vanish.", "An order of f orbitals can distort a crystal far more here than it really does.", "In our tests on UO₂, CeO₂ and CeF₃, the gap in r²SCAN+U was about 1 to 3 eV too narrow (against the measured gaps in Chen and Kaltsoyannis, J. Phys. Chem. C 126, 11426, 2022; Lukens et al., Chemical Science, 2023; and Itoh et al., Journal of Luminescence, 2009).", "With spin–orbit coupling a gap in r²SCAN+U is usually too narrow, so it needn't be nearer the real one than the gap without.", "r²SCAN+U can choose the wrong magnetic order, or give one to a crystal that really has none."], "caution": "Some of these results are doubtful; see the notes after them.", "structure": {"cell": {"a": 3.953, "c": 18.675}, "sites": [["La", "3a", 0, 0, 0], ["U", "3b", 0, 0, 0.5], ["O", "6c", 0, 0, 0.1351], ["O", "6c", 0, 0, 0.3859]], "relaxed_in": "r²SCAN+U (U = 1 eV on uranium)", "starting_structure": "a calculated one from the Materials Project"}, "values": {"neel_temperature_K": null}, "ground_state": {"method": "r²SCAN+U", "program": "dft", "energy_above_hull_meV_per_atom": 0, "magnetic_order": "antiferromagnetic"}, "notes_on_the_results": {"notes": ["Because of the f moments of U, none of the figures below is given as a value.", "They are fitted to E = −Σ J e·e over pairs of unit vectors, so a positive J favours parallel spins. There are 5 couplings, out to 7.9 Å, which take in those of longer bonds. Of the couplings, 1 is too small to tell from none, and taken as none. The fit misses the energies by 0.01 meV per spin, where those energies span 3.9 meV per spin. The spins are U 1.0 μB, by the orders' net moments. Spin–orbit coupling is left out, and the functional describes the f moments of U badly, so what follows may be far from the truth.", "The chief couplings in meV, each with the first atom's number of such neighbours and how their spins lie: U–U −0.67 (6 at 3.95 Å, 67% opposed), +0.01 (6 at 6.63 Å, 33% opposed), −0.29 (6 at 6.85 Å, 67% opposed), +0.17 (6 at 7.91 Å, parallel).", "All of one atom's couplings add up to: U +2.98 meV. In such a sum each counts as positive where it favours this order. In the model, parallel spins lie 3.8 meV per spin above this order, with the structure held.", "In the model this order is stable against every small turn, so no spiral, canting or other order lies lower.", "In a classical Monte Carlo (UppASD) it orders at 5.8 K, against 12 K in mean field. In one direction its order has next to no stiffness, since its layers or chains are hardly coupled or since couplings cancel, and a lone layer or chain of such spins never quite orders. So the Monte Carlo's figure is only an estimate: the temperature at which the order spreads across the finite sample that was simulated, or across one of its layers. Whether and where the real crystal orders would depend on its anisotropy and on quantum fluctuations, which are left out. Couplings that oppose this order cancel 39% of those that favour it. The Monte Carlo's figure is sensitive to errors in that share. The Curie–Weiss temperature is −18 K for these classical spins.", "Magnons, by UppASD's linear spin-wave theory without anisotropy: their band is 8.2 meV wide, and long waves travel at 4.7 km/s in the fastest direction and 0.49 in the slowest.", "The remaining notes are on the crystal's structure and ground state.", "Learned potentials relaxed some other structures of this formula and put them higher, and DFT didn't calculate them, so one may still be lower.", "An order of the f orbitals strains the crystal by up to 2.4% and shifts atoms by up to 0.03 Å, which is averaged out in the structure that is given."]}, "run_times": {"this_property": ["r²SCAN+U single point, 10 runs (spin-polarised): from 67 s (12 atoms, 54 k-points) to 4.2 min (24 atoms, 24 k-points) on 4 vCPUs (Intel Xeon), summing to 22 min.", "r²SCAN+U single point, 6 runs (24 atoms, 36 k-points, spin-polarised): 26 to 43 s each on 16 vCPUs, summing to 3.5 min.", "UppASD, classical Heisenberg Monte Carlo temperature scan with the model's ground state and spin waves (2 spins and 24 couplings per cell, supercells of some thousands of spins): 19 s on 16 vCPUs (Intel Xeon).", "Together these used 2.5 vCPU-hours."]}}